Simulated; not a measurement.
{"formula": "CaInCr2O8", "space_group": "I-4m2", "property": "altermagnetism and spin splitting", "method": {"name": "r²SCAN+U (U = 1 eV on Cr)", "program": "dft", "known_error": "Its classing of a given order agreed with a second analysis for all 137 antiferromagnets in our tests, so it is as sure as the calculated order and structure."}, "notes": ["These values belong to the calculated collinear order, which may well not be the real one, and another order would have others.", "In the calculated order, spins are opposed in half of the Cr2–Cr2 pairs at 5.89 Å and in all at 6.11 Å. An element's sites are numbered as they come in the structure. The real crystal's pattern can be another.", "The remaining notes are on the crystal's structure and ground state.", "r²SCAN+U can choose the wrong magnetic order, or give one to a crystal that really has none."], "values": {"is_altermagnet": false, "largest_spin_moment_within_a_sphere_μB": 0.69}, "structure": {"cell": {"a": 7.122, "c": 6.114}, "sites": [["Ca", "2a", 0, 0, 0], ["In", "2c", 0, 0.5, 0.25], ["Cr", "2b", 0, 0, 0.5], ["Cr", "2d", 0, 0.5, 0.75], ["O", "8i", 0.1849, 0, 0.6613], ["O", "8i", 0.32, 0, 0.0715]], "relaxed_in": "r²SCAN+U (U = 1 eV on Cr)", "starting_structure": "a calculated one from the Alexandria database"}, "ground_state": {"method": "r²SCAN+U", "program": "dft", "energy_above_hull_meV_per_atom": 101, "magnetic_order": "antiferromagnetic"}, "notes_on_the_results": {"notes": ["It isn't an altermagnet, since a translation takes one spin's atoms to the other's, which makes the two spins' bands the same at every k-point. None of the orders that were searched is one.", "The remaining notes are on the crystal's structure and ground state.", "In our tests on oxides of tetravalent or pentavalent Cr, so narrow a gap in r²SCAN with a U was typically a quarter of HSE06's. So it may be several times too narrow, though the only one that we could set against measurement was too wide."]}}